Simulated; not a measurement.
{"formula": "Ag4GeP10", "space_group": "R3m", "property": "phonon spectrum", "method": {"name": "harmonic phonons by finite displacements in r²SCAN", "program": "The DFT code for the forces and phonopy 4.13 for the interpolation, with our own scripts for the force constants and sums", "known_error": "In our tests on crystals that r²SCAN makes metals without moments, the entropy at 298 K was typically 2% from the measured one and at worst 13% too low (13 crystals), the highest optical frequency at Γ, without any longitudinal shift, typically 4% and at worst 14% (14), and the zone's boundary wasn't tested."}, "notes": ["The force constants are from frozen waves at 4 distinct wavevectors, on a superlattice that is at least 14 Å across.", "The electrons are smeared by 0.15 eV, which weakens any anomaly that comes from the Fermi surface.", "The sums over the modes are given whether or not the crystal survives to each temperature, and leave out anharmonicity, thermal expansion and the electrons' part.", "The k-points can move a metal's low modes far: in our tests a denser mesh raised one by half in one metal, and made a large imaginary one real in another.", "An instability that the Fermi surface causes between the calculated wavevectors could be missed, as could a weak one to a uniform strain.", "The Debye temperature is that of a Debye spectrum with the same mean frequency, and can lie far from the usual one, which rests on the sound waves.", "The dispersion's lines are in the reciprocal axes of the conventional cell, and run from Γ up to the wave that doubles the primitive cell. A point with * is interpolated, which is least sure for the lowest branches, and can make a real mode imaginary.", "Wavevectors q are in the reciprocal axes of the conventional cell."], "structure": {"cell": {"a": 7.408, "c": 18.651}, "sites": [["Ag", "3a", 0, 0, 0], ["Ag", "9b", 0.1318, 0.8682, 0.4638], ["Ge", "3a", 0, 0, 0.5884], ["P", "3a", 0, 0, 0.1298], ["P", "9b", 0.1583, 0.8417, 0.3274], ["P", "9b", 0.1732, 0.8268, 0.8329], ["P", "9b", 0.1738, 0.8262, 0.9493]], "relaxed_in": "r²SCAN", "starting_structure": "a calculated one, made by putting other elements into a structure from the Materials Project or the Crystallography Open Database and relaxing it with the learned potential PET-OMat"}, "values": {"has_imaginary_modes": false, "highest_frequency_cm-1": 499, "optical_frequencies_at_gamma_cm-1": [58, 61, 61, 71, 71, 77, 86, 86, 97, 97, 100, 108, 108, 117, 124, 156, 169, 169, 200, 200, 251, 251, 253, 280, 280, 285, 321, 331, 331, 383, 400, 400, 417, 419, 438, 438, 439, 466, 466, 482, 495, 495], "frequencies_at_zone_boundary_cm-1": {"q = (1/2, 0, 1/2)": [42, 49, 58, 63, 73, 75, 85, 90, 94, 96, 97, 104, 106, 108, 117, 122, 135, 155, 160, 166, 167, 198, 199, 252, 254, 265, 279, 280, 290, 306, 317, 332, 366, 383, 388, 393, 404, 435, 442, 448, 466, 469, 482, 493, 499], "q = (0, 0, 3/2)": [44, 44, 55, 55, 64, 78, 82, 82, 94, 94, 100, 100, 108, 109, 118, 128, 141, 141, 171, 171, 171, 204, 204, 248, 252, 252, 282, 282, 291, 318, 318, 321, 365, 389, 389, 394, 409, 437, 437, 439, 469, 469, 488, 494, 494], "q = (0, 1/2, 1)": [51, 57, 67, 70, 78, 79, 85, 91, 92, 98, 98, 108, 112, 115, 118, 134, 140, 153, 165, 166, 173, 194, 205, 251, 256, 265, 280, 282, 288, 307, 318, 323, 359, 381, 382, 388, 402, 433, 442, 449, 466, 471, 483, 493, 499]}, "dispersion_cm-1": {"(ζ, 0, 0)": {"ζ = 0": [0, 0, 0, 58, 61, 61, 71, 71, 77, 86, 86, 97, 97, 100, 108, 108, 117, 124, 156, 169, 169, 200, 200, 251, 251, 253, 281, 281, 285, 321, 331, 331, 383, 400, 400, 417, 419, 438, 438, 439, 466, 466, 482, 495, 495], "ζ = 3/4*": [40, 53, 63, 65, 70, 78, 82, 83, 94, 97, 99, 100, 104, 108, 120, 122, 138, 145, 165, 169, 172, 200, 201, 251, 252, 258, 281, 284, 287, 314, 318, 326, 366, 386, 389, 394, 406, 435, 439, 445, 467, 469, 485, 493, 497], "ζ = 3/2": [51, 57, 67, 70, 78, 79, 85, 91, 92, 98, 98, 108, 112, 115, 118, 134, 140, 153, 165, 166, 173, 194, 205, 251, 256, 265, 280, 282, 288, 307, 318, 323, 359, 381, 382, 388, 402, 433, 442, 449, 466, 471, 483, 493, 499]}, "(ζ, ζ, 0)": {"ζ = 0": [0, 0, 0, 58, 61, 61, 71, 71, 77, 86, 86, 97, 97, 100, 108, 108, 117, 124, 156, 169, 169, 200, 200, 251, 251, 253, 281, 281, 285, 321, 331, 331, 383, 400, 400, 417, 419, 438, 438, 439, 466, 466, 482, 495, 495], "ζ = 1/3*": [49, 54, 62, 73, 77, 84, 87, 92, 97, 98, 101, 105, 112, 114, 116, 126, 135, 161, 162, 164, 167, 194, 202, 253, 254, 266, 279, 284, 287, 304, 321, 325, 362, 382, 383, 388, 402, 436, 441, 450, 466, 470, 482, 494, 499], "ζ = 1/2": [51, 57, 67, 70, 78, 79, 85, 91, 92, 98, 98, 108, 112, 115, 118, 134, 140, 153, 165, 166, 173, 194, 205, 251, 256, 265, 280, 282, 288, 307, 318, 323, 359, 381, 382, 388, 402, 433, 442, 449, 466, 471, 483, 493, 499]}, "(0, 0, ζ)": {"ζ = 0": [0, 0, 0, 58, 61, 61, 71, 71, 77, 86, 86, 97, 97, 100, 108, 108, 117, 124, 156, 169, 169, 200, 200, 251, 251, 253, 281, 281, 285, 321, 331, 331, 383, 400, 400, 417, 419, 438, 438, 439, 466, 466, 482, 495, 495], "ζ = 3/4*": [30, 30, 59, 59, 62, 62, 78, 78, 89, 91, 91, 99, 99, 103, 122, 123, 123, 123, 162, 171, 171, 202, 202, 251, 251, 251, 281, 281, 288, 321, 325, 325, 376, 394, 394, 406, 413, 437, 437, 439, 467, 467, 485, 494, 494], "ζ = 3/2": [44, 44, 55, 55, 64, 78, 82, 82, 94, 94, 100, 100, 108, 109, 118, 128, 141, 141, 171, 171, 171, 204, 204, 248, 252, 252, 282, 282, 291, 318, 318, 321, 365, 389, 389, 394, 409, 437, 437, 439, 469, 469, 488, 494, 494]}}, "density_of_states": {"bin_width_cm-1": 25, "percent_of_modes": [0, 3, 8, 14, 10, 4, 8, 2, 2, 0, 7, 7, 5, 2, 2, 7, 3, 7, 4, 7]}, "mean_frequency_cm-1": 240, "mean_frequency_by_element_cm-1": {"Ag": 96, "Ge": 123, "P": 309}, "debye_temperature_of_the_mean_frequency_K": 461, "widest_gap_cm-1": 43, "branch_groups": [{"branches": 21, "range_cm-1": [0, 173], "kinetic_energy_percent": {"Ag": 54, "P": 33, "Ge": 13}}, {"branches": 2, "range_cm-1": [193, 205], "kinetic_energy_percent": {"P": 87}}, {"branches": 3, "range_cm-1": [248, 266], "kinetic_energy_percent": {"P": 93}}, {"branches": 3, "range_cm-1": [279, 291], "kinetic_energy_percent": {"P": 93}}, {"branches": 3, "range_cm-1": [304, 332], "kinetic_energy_percent": {"P": 96}}, {"branches": 5, "range_cm-1": [359, 419], "kinetic_energy_percent": {"P": 99}}, {"branches": 3, "range_cm-1": [433, 450], "kinetic_energy_percent": {"P": 100}}, {"branches": 2, "range_cm-1": [465, 471], "kinetic_energy_percent": {"P": 100}}, {"branches": 3, "range_cm-1": [481, 499], "kinetic_energy_percent": {"P": 100}}], "zero_point_energy_meV_per_atom": 44.7, "vibrational_free_energy_meV_per_atom": {"50 K": 44, "100 K": 41, "200 K": 25, "298 K": -1, "600 K": -118, "1000 K": -333}, "vibrational_entropy_J_per_K_mol_atoms": {"50 K": 3.4, "100 K": 9.8, "200 K": 20.6, "298 K": 28.8, "600 K": 44.9, "1000 K": 57.4}, "isochoric_heat_capacity_J_per_K_mol_atoms": {"50 K": 6.3, "100 K": 12.2, "200 K": 18.9, "298 K": 21.7, "600 K": 24.0, "1000 K": 24.6}, "isochoric_specific_heat_at_298_K_J_per_g_K": 0.4, "mean_on_site_force_constant_N_per_m": {"Ag": 76, "Ge": 74, "P": 205}, "rms_displacement_along_one_axis_at_298_K_Å": {"Ag": 0.112, "Ge": 0.102, "P": 0.091}, "rms_displacement_along_one_axis_at_0_K_Å": {"Ag": 0.044, "Ge": 0.046, "P": 0.049}, "rms_displacement_by_axis_at_298_K_Å": {"Ag": {"c": 0.115, "perpendicular to c": 0.11}, "Ge": {"c": 0.103, "perpendicular to c": 0.102}, "P": {"c": 0.093, "perpendicular to c": 0.09}}}, "ground_state": {"method": "r²SCAN", "program": "dft", "energy_above_hull_meV_per_atom": 32, "magnetic_order": "none"}, "notes_on_the_results": {"notes": ["The zone's boundary is listed only where a wave doubles the cell. The softest mode there has 79% of its kinetic energy on Ag and 20% on P, and moves the atoms mostly perpendicular to c. Ag moves furthest."]}, "run_times": {"this_property": ["r²SCAN single point (15 atoms, 128 k-points): 22 s on 4 vCPUs (AMD EPYC).", "r²SCAN single point, 85 runs: from 16 s (15 atoms, 128 k-points) to 46 s (30 atoms, 64 k-points) on 16 vCPUs (AMD EPYC), summing to 44 min.", "phonopy, phonon spectrum and thermal properties from given force constants (15 atoms): 3 s on 4 vCPUs (AMD EPYC).", "phonopy, phonon density of states from given force constants (15 atoms): 2 s on 4 vCPUs (AMD EPYC).", "phonopy, phonon dispersion from given force constants (15 atoms): 2 s on 4 vCPUs (AMD EPYC).", "Together these used 12 vCPU-hours."]}}